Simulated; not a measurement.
{"formula": "La4Ru2Rh", "space_group": "Fdd2", "property": "Mössbauer parameters", "of": {"nucleus": "99Ru"}, "method": {"name": "r²SCAN", "program": "dft", "known_error": "In our tests its isomer shifts missed 11 measured ones by 0.06 mm/s on average, of a range of 1.9."}, "notes": ["The parameters are for atoms at rest. Velocities are for the γ ray of 89.4 keV. The coupling is eQVzz, for the excited level's tabulated quadrupole moment Q of +231 mb (Stone, IAEA, INDC(NDS)-0833, 2021).", "The isomer shift is against Ru metal, from the density at the nucleus by a straight line that is fitted to the measured shifts of 11 sites. Four of those are complex ions, which we calculated in salts of our own choice. We haven't compared this nucleus's calculated couplings with measured ones."], "values": {"sites": {"Ru": {"isomer_shift_mm_per_s": 0.01, "quadrupole_coupling_mm_per_s": -0.65, "Vzz_1e21_V_per_m2": -8.41, "asymmetry": 0.45, "Vzz_axis": "at 87° to its shortest bond (to La)"}}}, "structure": {"cell": {"a": 12.79, "b": 12.819, "c": 8.81}, "sites": [["La", "16b", 0.0592, 0.13, 0], ["La", "16b", 0.1178, 0.42, 0.8513], ["Ru", "16b", 0.0389, 0.1843, 0.2786], ["Rh", "8a", 0, 0, 0.7176]], "relaxed_in": "r²SCAN", "starting_structure": "a calculated one from the Alexandria database"}, "ground_state": {"method": "r²SCAN", "program": "dft", "energy_above_hull_meV_per_atom": 77, "magnetic_order": "none"}, "notes_on_the_results": {"notes": ["By Löwdin's projections, Ru's d orbitals hold 7.59 electrons, and dxy + dx²−y² − (dxz + dyz)/2 − dz² is −0.09, with z along the axis of Vzz. These counts move charge from anions to cations, so they compare only between sites with like neighbours, and to about 0.03 electron. A positive imbalance makes Vzz more positive, but uneven p orbitals, which aren't counted, often outweigh it.", "The remaining notes are on the crystal's structure and ground state.", "The crystal's relaxation began in space group Cc with 14 atoms in the primitive cell, and ended within 0.03 Å of the higher symmetry of space group Fdd2."]}, "run_times": {"this_property": ["r²SCAN single point with electric field gradients, 2 runs (14 atoms): 22 s (256 k-points) and 37 s (8×8×8 k-mesh) on 16 vCPUs (AMD EPYC).", "r²SCAN single point (14 atoms, 256 k-points): 35 s on 16 vCPUs (AMD EPYC).", "Together these used 25 vCPU-minutes."]}}